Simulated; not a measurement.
{"formula": "PdSb2S4", "space_group": "P2_1/c", "property": "one free layer's structure and bands, and the energy to peel it off the crystal", "method": {"name": "r²SCAN+rVV10, with HSE06 for the gap that is marked so", "program": "dft", "known_error": "In our tests its exfoliation energies lay within the wide scatter of measurements for three crystals and 35% under the one measurement for a fourth, the gaps of 11 monolayers were on average a fifth narrower than tunnelling spectra give on a substrate (which itself narrows them), and the ionisation energies of three dichalcogenides were within 0.15 eV of the usual values on a substrate, so that with the narrow gaps their affinities came out 0.4 to 0.6 eV too large, while wide-gap BN's ionisation energy was 1.5 eV too small. Those tests were all without HSE06."}, "notes": ["Energies are for each Å² that the layer has in the crystal.", "Here k is in the reciprocal vectors of the layer's cell.", "The layer's other figures leave out spin–orbit coupling.", "The layer was relaxed with about 14 Å of vacuum between its images, keeping its symmetry, and wasn't tested for distortions or unstable vibrations. Its cell is converged to about 0.3% by its stress, with any steps made between relaxations in fixed cells.", "The space group and the ground state are the bulk crystal's, as are the sizes of the errors in the later notes, though their warnings about the method hold for the layer too.", "The remaining notes are on the crystal's structure and ground state.", "Without spin–orbit coupling, a narrow gap in r²SCAN+rVV10 of a compound of Sb, Te, Hg or Tl can be too wide as well as too narrow."], "caution": "Some of these results are doubtful; see the notes after them.", "values": {"exfoliation_energy_meV_per_Å2": 26.0, "exfoliation_energy_meV_per_atom": 139, "layer_band_gap_eV": 1.8, "layer_gap_is_direct": null, "layer_least_direct_gap_eV": 1.85, "layer_least_direct_gap_at": "a point near k = (0.42, 0.33)", "layer_band_gap_hse06_eV": 2.5, "layer_band_gap_with_spin_orbit_eV": 1.79, "layer_ionisation_energy_eV": 5.85, "layer_electron_affinity_eV": 4.04, "layer_magnetic_order": "none", "layer_thickness_between_outermost_nuclei_Å": 2.5, "layer_strain_when_freed_percent": -1.7, "layer_spacing_in_the_crystal_Å": 4.34, "shortest_contact_between_layers_Å": 3.32}, "structure": {"free_layer": {"layer_group_in_its_standard_setting": "p2_1/b11", "cell": {"a": 6.141, "b": 11.787, "gamma": 90.0}, "columns": ["element", "x", "y", "height_Å"], "atoms": [["Pd", 0.0, 0.0, 0.0], ["Pd", 0.5, 0.5, 0.0], ["Sb", 0.4911, 0.8475, -0.494], ["Sb", 0.9911, 0.6525, -0.494], ["Sb", 0.0089, 0.3475, 0.494], ["Sb", 0.5089, 0.1525, 0.494], ["S", 0.1917, 0.4551, -1.252], ["S", 0.6917, 0.0449, -1.252], ["S", 0.1701, 0.1635, -0.834], ["S", 0.6701, 0.3365, -0.834], ["S", 0.3299, 0.6635, 0.834], ["S", 0.8299, 0.8365, 0.834], ["S", 0.3083, 0.9551, 1.252], ["S", 0.8083, 0.5449, 1.252]], "relaxed_in": "r²SCAN+rVV10"}, "bulk_crystal": {"cell": {"a": 4.37, "b": 11.988, "c": 6.247, "beta": 97.14}, "sites": [["Pd", "2a", 0, 0, 0], ["Sb", "4e", 0.1462, 0.1499, 0.518], ["S", "4e", 0.1664, 0.6662, 0.6746], ["S", "4e", 0.2692, 0.5474, 0.2133]], "relaxed_in": "r²SCAN+rVV10", "starting_structure": "a guess, made by putting other elements into another crystal's structure, and relaxing or resizing it with learned potentials"}}, "ground_state": {"method": "r²SCAN+rVV10", "program": "dft", "energy_above_hull_meV_per_atom": 0, "magnetic_order": "none"}, "notes_on_the_results": {"notes": ["The layer's gap comes out indirect, with its valence top at a point near k = (0.33, 0.22) and its conduction bottom at S, but by under 0.1 eV, too little for the method to settle.", "In HSE06, by the DFT code, at the same positions and without spin–orbit coupling, the layer's gap is 2.50 eV, direct or nearly so. The crystal's gap in HSE06 is 1.41 eV.", "In the DFT code's r²SCAN+rVV10, the layer's gap is 1.79 eV with spin–orbit coupling and 1.80 eV without.", "The shortest contact between the crystal's layers is Sb–S, which may be partly a chemical bond, unlike those in the van der Waals crystals of our tests.", "The remaining notes are on the crystal's structure and ground state.", "The crystal's relaxation began in space group P-1 with 14 atoms in the primitive cell, and ended within 0.03 Å of the higher symmetry of space group P2_1/c."]}, "run_times": {"this_property": ["r²SCAN+rVV10 single point, 16 runs (14 atoms, 135 k-points): 9 to 16 s each on 16 vCPUs (AMD EPYC), summing to 3.2 min.", "r²SCAN+rVV10 single point, 3 runs (14 atoms, cell with vacuum): from 15 s (6 k-points) to 19 s (8 k-points) on 4 vCPUs (AMD EPYC), summing to 53 s.", "r²SCAN+rVV10 relaxation in a fixed cell, 5 runs (14 atoms, 15 k-points, cell with vacuum): from 10 s (4 steps) to 16 s (7 steps) on 16 vCPUs (AMD EPYC), summing to 66 s.", "r²SCAN+rVV10 single point with band energies, 12 runs (14 atoms, 8 k-points, cell with vacuum): from 10 s (bands at 10 k-points) to 30 s (bands at 55 k-points) on 16 vCPUs (AMD EPYC), summing to 3.6 min.", "HSE06 single point with band energies, 2 runs (14 atoms): 28 s (48 k-points, bands at 2 k-points) and 37 s (4 k-points, bands at 3 k-points, cell with vacuum) on 32 vCPUs (AMD EPYC).", "r²SCAN+rVV10+SOC single point with band energies (14 atoms, 6 k-points, bands at 16 k-points, cell with vacuum): 33 s on 16 vCPUs (AMD EPYC).", "Together these used 2.9 vCPU-hours."]}}